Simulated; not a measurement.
{"material": "amorphous Si₀.₈Al₀.₂O₁.₉ on monolayer WS₂", "family": "amorphous insulators on monolayer channels", "design": {"channel": "WS2", "host": "Si", "guest": "Al", "share": 0.2, "nitrogen": 0}, "what": "band alignment of amorphous Si₀.₈Al₀.₂O₁.₉ and monolayer WS₂, as the mean of 16 stacks", "method": "A stack is periodic, with one perfect trigonal prismatic sheet of 12 formula units between the two faces of a film of the insulator. The film was melted and quenched alone by the learned potential PET-MAD, with every mass set to 25 u, and four hydrogens on each face, which extra anions balance (two H₂O in an oxide). Restraints kept it within 21 Å, the anions apart, and each hydrogen on an anion near its face. That potential, with D3's dispersion, laid the sheet on the film and set the stack's height. Then r²SCAN+rVV10 relaxed its atoms for up to about eight steps at Γ, and r²SCAN at one other k-point lined up the sheet and the film's middle by the potentials at their atoms. The insulator's edges are medians over 6 cells of the glass alone, which PET-MAD quenched and r²SCAN relaxed. They are from PBE0 with 1/ε∞ of exact exchange, in one snapshot of PET-MAD's zero-point and 300 K vibrations. The sheet is cut from the 2H crystal, as r²SCAN+rVV10 relaxes that. Its edges are the free sheet's in HSE06, each moved as spin–orbit coupling moves r²SCAN's. The code is our DFT code, but for the crystal, the spin–orbit shifts and the glass's ε∞, which are VASP's. The optical permittivity is from r²SCAN in VASP.", "check_against_measurements": {"summary": "This method failed its check, against 20 barriers for holes by photoemission on MoS₂ and WS₂ of one or more layers. A change of insulator was 1.31 eV off (root mean square), where 0.5 was allowed and predicting no change gives 1.28. The values were 1.0 eV off, and the worst, one each of TiO₂ and ZnO, 2.5 eV. Three changes of channel on silica were 0.95 eV off, against 0.57. Six conduction edges by internal photoemission were from 0.4 eV too low to 1.4 eV too high. These figures are from before hydrogen was tethered to the anions in the melt. The channel's gap, which the barrier for electrons subtracts, is unchecked, as are the density, the permittivity and the bonds.", "properties": {}}, "caveats": ["The barriers rest on the dipoles of the film's faces, which the potential and the assumed amount of hydrogen set, and the standard errors leave that out. The potential feels no long-range field, and nothing keeps a film unpolarised. So a stack's barriers are for the film's middle, between faces whose own can differ by 2 eV. An insulator that is grown on a sheet may meet it quite differently, and its screening of the sheet's gap isn't included.", "A stack has a gap if r²SCAN gives it over 0.3 eV at its one k-point. The others are averaged in, and the mean is unsound if they are the majority.", "By our own rule, a cell is partly crystallised if its cations' strongest Bragg peak is over half a perfect crystal's. Glassy ones have 0.15 to 0.4 of it, and some lie between.", "The hybrid's gaps of these glasses can miss those of real films by about 2 eV either way. Silica's is 9.9 eV against a measured 8.9 (Afanas'ev and Stesmans, 2000).", "The quick quench leaves defects in some films, such as molecules of water, or silicon with under four anions."], "against_photoemission": "This very pair wasn't compared. In the check's SiO₂ on monolayer WS₂, the barrier for holes is 0.97 eV above one group's measured value. In the check's SiO₂ on multilayer WS₂, the insulator's conduction edge over the channel's valence edge is 0.59 eV above one group's measured value, and the barrier for holes is 0.85 eV above one group's measured value. This design may miss by another amount.", "percent_of_stacks_with_a_gap": 93.75, "channel_gap_ev": 2.09, "values": {"electron_barrier_ev": 2.526, "hole_barrier_ev": 4.361, "insulator_gap_ev": 8.977, "density_g_cm3": 2.261, "optical_permittivity": 2.173}, "standard_errors_of_sampling": {"electron_barrier_ev": 0.202, "hole_barrier_ev": 0.193, "insulator_gap_ev": 0.118, "density_g_cm3": 0.059, "optical_permittivity": 0.037}, "standard_deviation_between_stacks_ev": 0.749, "with_the_glass_edges_from": {"r2scan": {"electron_barrier_ev": 1.472, "hole_barrier_ev": 1.829}, "hse06": {"electron_barrier_ev": 1.717, "hole_barrier_ev": 2.708}, "dielectric_dependent_pbe0_at_rest": {"electron_barrier_ev": 2.734, "hole_barrier_ev": 4.575}}, "partly_crystallised_but_counted_with_the_rest": {"stacks": "0 of 16", "cells_of_the_glass": "0 of 6"}, "estimate_for_four_sheets": {"how": "No such stack was calculated. Four free sheets' edges are placed by the potentials at their outermost sheet's atoms, in the monolayer's line-up. They are from a 6×6 k-mesh, which can widen the gap by about 0.1 eV.", "electron_barrier_ev": 2.561, "hole_barrier_ev": 4.742, "channel_gap_ev": 1.674}, "definitions": "The barrier for holes is the channel's valence edge less the insulator's, and that for electrons is the insulator's conduction edge less the channel's. By our own rule, the glass's valence edge passes over one filled level for every 20 anions, which in oxides usually puts it 0.2 to 0.7 eV under the highest, and with nitrogen can put it further. Its conduction edge passes over up to as many empty levels that are spread over fewer than ten atoms.", "run_times": ["r²SCAN and HSE06 on the channel in our DFT code, 2 runs (3 to 12 atoms): 22 to 28 s each on 16 vCPUs (AMD EPYC, Intel Xeon).", "melt, quench and vibrations of the glass with PET-MAD, 6 runs (116 atoms): 2,184 to 2,346 s each on 4 vCPUs (AMD EPYC).", "r²SCAN relaxation of the glass in our DFT code, 6 runs (116 atoms): 107 to 225 s each on 16 vCPUs (AMD EPYC, Intel Xeon).", "levels of the glass in our DFT code, once with HSE06 and twice with dielectric-dependent PBE0, 6 runs (116 atoms): 189 to 423 s each on 16 vCPUs (AMD EPYC).", "melt and quench of the film with PET-MAD, 16 runs (128 atoms): 1,757 to 4,243 s each on 4 vCPUs (AMD EPYC).", "relaxation of the sheet on the film with PET-MAD and D3, 16 runs (164 atoms): 246 to 964 s each on 4 vCPUs (AMD EPYC, Intel Xeon).", "r²SCAN+rVV10 relaxation of the stack in our DFT code, 16 runs (164 atoms): 51 to 255 s each on 16 vCPUs (AMD EPYC, Intel Xeon)."]}